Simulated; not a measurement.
{"formula": "C13H9CoNO5", "space_group": "Imma", "property": "electric field gradients and quadrupole couplings", "method": {"name": "r²SCAN+rVV10", "program": "dft", "known_error": "In our tests on 74 crystals, none a known magnet or with a U, 83 quadrupole couplings lay typically 10% from the measured ones, but small ones can be far off, and in four salts with nearly degenerate d orbitals Fe's Mössbauer splittings were mostly 1.6 to 3 times too large."}, "notes": ["The gradients are for atoms at rest. Vzz is the tensor's principal value of largest size. A coupling is the size of eQVzz/h, for the isotope's tabulated quadrupole moment Q (Stone, IAEA, INDC(NDS)-0833, 2021). A site's number counts its element's sites in the structure's order.", "The gradients are those of the magnetic state, whose order, uneven filling of the orbitals or slight distortion can give a site a gradient or an asymmetry that the structure's symmetry forbids. Where it makes a site's atoms differ, the largest is given. An NQR line leaves out the hyperfine field of that order, which would split it.", "Our tests had no ²H, and no ¹⁴N in a molecule. Where water or a CH₃, NH₃ or NH₄ group turns, a measured coupling is an average, and can be far smaller.", "The remaining notes are on the crystal's structure and ground state.", "Without a U, the gap in r²SCAN+rVV10 of a compound with moments on an open d shell can be several times too narrow.", "r²SCAN+rVV10 can choose the wrong magnetic order, or give one to a crystal that really has none."], "caution": "The crystal's structure or ground state is in some doubt; see the notes after the results.", "structure": {"cell": {"a": 7.025, "b": 19.338, "c": 9.093}, "sites": [["N", "4e", 0, 0.25, 0.5105], ["H", "4e", 0, 0.25, 0.9305], ["H", "8h", 0, 0.1445, 0.5115], ["H", "8h", 0, 0.1387, 0.7896], ["H", "16j", 0.1967, 0.061, 0.4544], ["Co", "4c", 0.25, 0.25, 0.25], ["C", "4e", 0, 0.25, 0.8116], ["C", "8h", 0, 0.0688, 0.0484], ["C", "8h", 0, 0.143, 0.0976], ["C", "8h", 0, 0.1891, 0.5823], ["C", "8h", 0, 0.1881, 0.7337], ["C", "16j", 0.1713, 0.034, 0.0243], ["O", "4e", 0, 0.25, 0.3639], ["O", "16j", 0.1599, 0.1714, 0.1144]], "relaxed_in": "r²SCAN+rVV10", "starting_structure": "a measured one from the Crystallography Open Database"}, "values": {"sites": {"N": {"Vzz_1e21_V_per_m2": 5.35, "asymmetry": 0.42, "isotope": "14N", "quadrupole_coupling_size_MHz": 2.64, "highest_NQR_line_MHz": 2.26}, "H1": {"Vzz_1e21_V_per_m2": 2.77, "asymmetry": 0.07, "isotope": "2H", "quadrupole_coupling_size_MHz": 0.192, "highest_NQR_line_MHz": 0.147}, "H2": {"Vzz_1e21_V_per_m2": 2.97, "asymmetry": 0.09, "isotope": "2H", "quadrupole_coupling_size_MHz": 0.205, "highest_NQR_line_MHz": 0.159}, "H3": {"Vzz_1e21_V_per_m2": 2.85, "asymmetry": 0.07, "isotope": "2H", "quadrupole_coupling_size_MHz": 0.197, "highest_NQR_line_MHz": 0.151}, "H4": {"Vzz_1e21_V_per_m2": 2.95, "asymmetry": 0.03, "isotope": "2H", "quadrupole_coupling_size_MHz": 0.204, "highest_NQR_line_MHz": 0.155}, "Co": {"Vzz_1e21_V_per_m2": 10.1, "asymmetry": 0.44, "Vzz_axis": "at 43° to its shortest bond (to O)", "isotope": "59Co", "quadrupole_coupling_size_MHz": 102, "highest_NQR_line_MHz": 21.5}, "C1": {"Vzz_1e21_V_per_m2": 3.93, "asymmetry": 0.19}, "C2": {"Vzz_1e21_V_per_m2": 2.81, "asymmetry": 0.33}, "C3": {"Vzz_1e21_V_per_m2": 3.36, "asymmetry": 0.35}, "C4": {"Vzz_1e21_V_per_m2": -3.2, "asymmetry": 0.35}, "C5": {"Vzz_1e21_V_per_m2": 2.87, "asymmetry": 0.18}, "C6": {"Vzz_1e21_V_per_m2": 3.18, "asymmetry": 0.1}, "O1": {"Vzz_1e21_V_per_m2": 26.4, "asymmetry": 0.47, "isotope": "17O", "quadrupole_coupling_size_MHz": 16.3, "highest_NQR_line_MHz": 4.7}, "O2": {"Vzz_1e21_V_per_m2": -12.6, "asymmetry": 0.64, "isotope": "17O", "quadrupole_coupling_size_MHz": 7.82, "highest_NQR_line_MHz": 2.2}}}, "ground_state": {"method": "r²SCAN+rVV10", "program": "dft", "energy_above_hull_meV_per_atom": 253, "magnetic_order": "antiferromagnetic"}, "notes_on_the_results": {"notes": ["By Löwdin's projections, Co's d orbitals hold 7.23 electrons, and dxy + dx²−y² − (dxz + dyz)/2 − dz² is +0.38, with z along the axis of Vzz. These counts move charge from anions to cations, so they compare only between sites with like neighbours, and to about 0.03 electron. A positive imbalance makes Vzz more positive, but uneven p orbitals, which aren't counted, often outweigh it.", "The remaining notes are on the crystal's structure and ground state.", "Its volume ends 6% smaller than in the measured structure from which it began.", "In its magnetic order, a distortion shifts atoms by up to 0.03 Å, which is averaged out in the structure that is given."]}, "run_times": {"this_property": ["r²SCAN+rVV10 single point with electric field gradients (116 atoms, 40 k-points, spin-polarised): 5.0 min on 16 vCPUs (AMD EPYC).", "r²SCAN+rVV10 single point (116 atoms, 40 k-points, spin-polarised): 5.3 min on 16 vCPUs (AMD EPYC).", "Together these used 2.8 vCPU-hours."]}}